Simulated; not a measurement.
{"formula": "RbNa2BiCl6", "space_group": "R3", "property": "refractive index and optical absorption", "method": {"name": "r²SCAN+rVV10 by independent particles, moved to HSE06's gap, without excitons, local fields, phonons or spin–orbit coupling", "program": "dft", "known_error": "In our tests on 54 crystals with direct gaps over 1.2 eV, it missed the refractive index measured below the gap by 3% on average, while Abbe numbers were about a quarter too high, and absorption near the edge was often only half the measured."}, "notes": ["The onsets share the error of HSE06's gap. In our tests on 56 compounds of Tl, Pb or Bi, HSE06 without spin–orbit coupling missed the measured gap by 0.5 eV on average, and was usually too wide.", "Coordinates of k are in the reciprocal axes of the conventional cell.", "The remaining notes are on the crystal's structure and ground state.", "Without spin–orbit coupling, the gap in r²SCAN+rVV10 of a compound of Pb, Bi or Po can be far wider than the real one, as it is in PbTe and Bi₂Te₃.", "With spin–orbit coupling a gap in r²SCAN+rVV10 is usually too narrow, so it needn't be nearer the real one than the gap without."], "caution": "Some of these results are doubtful; see the notes after them.", "values": {"refractive_index_at_long_wavelengths": 1.78, "electronic_permittivity": 3.16, "refractive_index_at_589_nm": 1.82, "refractive_index_at_589_nm_by_polarisation": {"across c": 1.83, "along c": 1.82}, "birefringence_at_long_wavelengths": 0.01, "birefringence_at_589_nm": 0.012, "abbe_number": 24, "onset_of_direct_absorption_at_1_per_μm_eV": 5.15, "onset_above_band_gap_eV": 0.11, "onset_of_direct_absorption_at_10_per_μm_eV": 5.24, "direct_absorption_at_589_nm_per_μm": 0, "efficiency_of_an_ideal_solar_cell_0.5_μm_thick_by_direct_absorption_percent": 0.0}, "structure": {"cell": {"a": 7.188, "c": 19.165}, "sites": [["Rb", "3a", 0, 0, 0], ["Na", "3a", 0, 0, 0.2076], ["Na", "3a", 0, 0, 0.7266], ["Bi", "3a", 0, 0, 0.529], ["Cl", "9b", 0.0107, 0.3397, 0.7943], ["Cl", "9b", 0.1001, 0.7471, 0.2879]], "relaxed_in": "r²SCAN+rVV10", "starting_structure": "a calculated one from the Alexandria database"}, "ground_state": {"method": "r²SCAN+rVV10", "program": "dft", "energy_above_hull_meV_per_atom": 28, "magnetic_order": "none"}, "notes_on_the_results": {"notes": ["Every transition is moved up by 0.59 eV, which makes the least direct gap 5.15 eV, as in HSE06. The band gap in HSE06 is 5.05 eV, and without phonons nothing is absorbed between the two.", "The transition across r²SCAN+rVV10's least direct gap, at the zone-boundary point k = (0, 0, 1.5), is allowed: its Kane energy 2|p|²/m is 1.17 eV, as a mean over polarisations (0.00 across c and 3.5 along c).", "The polarisations' onsets lie close together: their spread, from where one reaches 1 per μm to where all do, is 0.06 eV.", "Up to 12 eV, the mean ε₂, smoothed by 0.1 eV, has peaks of 6.6 at 5.5 eV, 6.9 at 6.6 eV and 1.5 at 8.3 eV.", "Spin–orbit coupling, which is left out, narrows the least direct gap by 1.15 eV, and may move the onsets by as much."]}, "run_times": {"this_property": ["HSE06 single point with band energies (10 atoms, 25 k-points, bands at 5 k-points): 20 s on 16 vCPUs (Intel Xeon).", "r²SCAN+rVV10 single point with independent-particle optics (10 atoms, 4×4×4 k-mesh, 93 bands, k·p interpolation between the k-points): 62 s on 4 vCPUs (Intel Xeon).", "r²SCAN+rVV10 single point with independent-particle optics (10 atoms, 4×4×4 k-mesh, 1 k-point for the optics, 29 empty bands): 43 s on 4 vCPUs (Intel Xeon).", "Together these used 12 vCPU-minutes."]}}